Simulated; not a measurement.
{"formula": "KNaPrTaO5", "space_group": "P4/nmm", "property": "electric field gradients and quadrupole couplings", "method": {"name": "r²SCAN", "program": "our DFT code", "known_error": "In our tests on 74 crystals, 83 quadrupole couplings of various elements lay typically 10% from the measured ones, and within 25% four times in five, though small ones can be far off."}, "notes": ["The gradients are for atoms at rest. Vzz is the tensor's principal value of largest size. A coupling is the size of eQVzz/h, for the isotope's tabulated quadrupole moment Q (Stone, IAEA, INDC(NDS)-0833, 2021). A site's number counts its element's sites in the structure's order.", "Spin–orbit coupling is left out, which can move the gradients at and beside Ta. In our tests it moved some heavy elements' by next to nothing, and Bi's in Bi₂Se₃ by over half.", "Any hyperfine field from the 4f moments of Pr is left out.", "The remaining notes are on the crystal's structure and ground state.", "Pr is calculated as trivalent, with its 4f electrons held in the core, so their moment and levels are left out. Its PAW file is pslibrary's, regenerated with an added f projector that was set by agreement with VASP.", "Pr's filled 4f level can really lie above the anions' bands, and narrow the gap greatly.", "The gap in r²SCAN is usually too narrow, unless a real 4f level lies inside it.", "The ground state's values with spin–orbit coupling are our DFT code's without it, plus the changes that VASP finds in r²SCAN, since our DFT code can't add it with our PAW files that hold 4f electrons in the core."], "values": {"sites": {"K": {"Vzz_1e21_V_per_m2": 1.77, "asymmetry": 0.0, "isotope": "39K", "quadrupole_coupling_size_MHz": 2.59, "highest_NQR_line_MHz": 1.29}, "Na": {"Vzz_1e21_V_per_m2": 0.64, "asymmetry": 0.0, "Vzz_axis": "along c (towards a neighbouring O)", "isotope": "23Na", "quadrupole_coupling_size_MHz": 1.62, "highest_NQR_line_MHz": 0.81}, "Pr": {"Vzz_1e21_V_per_m2": null}, "Ta": {"Vzz_1e21_V_per_m2": 24.1, "asymmetry": 0.0, "isotope": "181Ta", "quadrupole_coupling_size_MHz": 1846, "highest_NQR_line_MHz": 396}, "O1": {"Vzz_1e21_V_per_m2": -0.047, "asymmetry": 0.0, "isotope": "17O", "quadrupole_coupling_size_MHz": 0.029, "highest_NQR_line_MHz": 0.009}, "O2": {"Vzz_1e21_V_per_m2": 1.98, "asymmetry": 0.79, "isotope": "17O", "quadrupole_coupling_size_MHz": 1.23, "highest_NQR_line_MHz": 0.336}}}, "structure": {"origin_choice": 2, "cell": {"a": 5.771, "c": 8.261}, "sites": [["K", "2a", 0.75, 0.25, 0], ["Na", "2c", 0.25, 0.25, 0.2406], ["Pr", "2b", 0.75, 0.25, 0.5], ["Ta", "2c", 0.25, 0.25, 0.7447], ["O", "2c", 0.25, 0.25, 0.9672], ["O", "8j", 0.0209, 0.0209, 0.6745]], "relaxed_in": "r²SCAN", "starting_structure": "a calculated one from the Materials Project"}, "ground_state": {"method": "r²SCAN", "program": "our DFT code", "energy_above_hull_meV_per_atom": 0, "magnetic_order_without_4f_moments": "none"}, "notes_on_the_results": {"notes": ["In 10²¹ V/m², Vzz comes out as +1.25 (asymmetry 0.00) at Pr. That isn't given as a value, since the 4f electrons are frozen as a round shell, which leaves out their own gradient."]}, "run_times": {"this_property": ["Our DFT code, r²SCAN single point with electric field gradients (18 atoms, 150 k-points): 17 s on 4 vCPUs (AMD EPYC)."]}}